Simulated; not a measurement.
{"formula": "KCo2F6", "space_group": "C2/m", "property": "relaxed structure and formation energy", "method": {"name": "r²SCAN+U (U = 2.3 eV on Co)", "program": "dft", "known_error": "On oxides and halides with a U in our tests, it missed measured formation enthalpies by 0.03 eV per atom and volumes by 1% on average. Its competing phases and elements may have used any of our builds. Put on one zero, their energies agreed within 0.13 meV per atom in nine of ten, but about one magnetic run in fifty ended in another state."}, "notes": ["A learned potential took the relaxation's first steps, and DFT finished it. No distortion of lower symmetry was looked for, except any that an order of spins or orbitals brings, so the crystal may be unstable against one.", "The hull is built from a list of measured and predicted phases of these elements, in the same method. Most of those were relaxed by a learned potential and then loosely by DFT, which in a few left the potential's cell as it was.", "The energies of the metals with a U, and of O₂, F₂ and Cl₂, each have a shift that is fitted to measured formation enthalpies.", "In our tests on fluorides of Cr and Co, the method favoured the metal's higher valence by about 0.2 eV per metal atom, which bears on the energy above the hull.", "A label such as K1 counts that element's sites, in the structure's order.", "The formation energy is relative to bcc K, Co's fitted energy and F₂'s fitted energy.", "Our list of phases has no other structure of this formula, so none was compared.", "Its gap is called direct or indirect in the zone of the magnetic cell, which is twice as large as the crystal's primitive cell and folds its bands.", "In our tests on five chlorides and bromides, the gap in r²SCAN with a U was up to 1.5 eV too narrow. We have tested no fluoride, whose gap may be several eV too narrow.", "r²SCAN+U can choose the wrong magnetic order, or give one to a crystal that really has none.", "With a U, an order of the d orbitals can distort a crystal far more than it really does."], "caution": "Some of these results are doubtful; see the notes after them.", "values": {"formation_energy_eV_per_atom": -2.434, "energy_above_hull_meV_per_atom": 49, "band_gap_eV": 0.16, "gap_is_direct": true, "least_direct_gap_eV": 0.16, "density_g_per_cm3": 3.28, "volume_Å3_per_atom": 15.25, "magnetic_order": "antiferromagnetic", "kind_of_order_is_decided_in_this_method": true, "net_moment_μB_per_formula_unit": 0.0, "dimensions_of_bonding": 3, "is_polar": false, "nearest_neighbours_Å": {"Co–F": 1.97, "K–F": 2.66}, "neighbours": {"K1 and K2": "6 F at 2.66 to 2.68 Å [KF₆ octahedron, angles 82 to 98°]", "Co": "6 F (4 at 1.97 and 2 at 1.99 Å) [CoF₆ octahedron, angles 77 to 98°]", "F1, F2, F3 and F4": "2 Co at 1.97 to 1.99 Å (101 to 103° apart) and 1 K at 2.66 to 2.68 Å"}, "shortest_distances_of_other_pairs_Å": {"Co–Co": 3.05}, "lowest_mixture_of_other_formulas": [{"formula": "KCoF4", "space_group": "Pbcm", "share_of_atoms": 0.667, "formation_energy_eV_per_atom": -2.542, "structure_is_by_analogy": true}, {"formula": "CoF2", "space_group": "P4_2/mnm", "share_of_atoms": 0.333, "formation_energy_eV_per_atom": -2.363, "structure_is_from": "the Materials Project"}], "energy_above_that_mixture_meV_per_atom": 49}, "structure": {"cell": {"a": 12.431, "b": 9.203, "c": 5.297, "beta": 115.08}, "sites": [["K", "2a", 0, 0, 0], ["K", "2d", 0, 0.5, 0.5], ["Co", "8j", 0.2499, 0.1672, 0.7494], ["F", "4i", 0.1575, 0, 0.7814], ["F", "4i", 0.3436, 0, 0.7258], ["F", "8j", 0.1522, 0.1931, 0.3435], ["F", "8j", 0.1542, 0.3097, 0.8411]], "relaxed_in": "r²SCAN+U (U = 2.3 eV on Co)", "before_relaxation": {"source": "a calculated one from the Alexandria database", "space_group": "P-31m", "cell": {"a": 5.371, "c": 5.684}, "sites": [["K", "1a", 0, 0, 0], ["Co", "2d", "1/3", "2/3", 0.5], ["F", "6k", 0.3846, 0, 0.3092]]}}, "notes_on_the_results": {"notes": ["The crystal's structure is within 0.1 Å of space group P-31m.", "The crystal's relaxation began in space group P-31m with 9 atoms in the primitive cell, and didn't keep that symmetry.", "Through its 6 F, Co shares edges with 3 Co. That count leaves out K.", "Occupations of the d shells' natural orbitals, out of 1 for each spin, with U = 2.3 eV on Co: Co, majority 1.00 × 5 and minority 1.00, 0.60, 0.16, 0.13, 0.06.", "The electrons with a U may settle in several states, and this is the lowest that a search found in this cell. The orbitals with a U have less symmetry than the starting structure, and the atoms were free to follow."]}, "run_times": {"relaxation_and_ground_state": ["The learned potential PET-OMat, first guess at the structure, which DFT may not use (9 atoms): 10 s on 4 vCPUs (AMD EPYC).", "r²SCAN+U single point (9 atoms, 81 k-points, spin-polarised): 23 s on 4 vCPUs (Intel Xeon).", "r²SCAN+U single point, 4 runs (spin-polarised, light settings): from 12 s (18 atoms, 80 k-points) to 96 s (36 atoms, 48 k-points) on 16 vCPUs (Intel Xeon), summing to 2.5 min.", "r²SCAN+U search for the lowest filling of the orbitals, 3 runs (spin-polarised, light settings): from 88 s to 2.7 min (both of those: 9 atoms, 3×3×3 k-mesh) on 4 vCPUs (Intel Xeon), summing to 6.2 min.", "r²SCAN+U single point, 18 runs (9 atoms): from 13 s (144 k-points, light settings) to 47 s (81 k-points, spin-polarised) on 4 vCPUs (Intel Xeon), summing to 8.8 min.", "r²SCAN+U single point, 13 runs (spin-polarised): from 8 s (18 atoms, 80 k-points, light settings) to 87 s (36 atoms, 96 k-points) on 16 vCPUs (Intel Xeon), summing to 5.0 min.", "r²SCAN+U relaxation, 8 runs (spin-polarised): from 16 s (9 atoms, 384 k-points, 2 steps) to 86 s (18 atoms, 90 k-points, 8 steps) on 16 vCPUs (Intel Xeon), summing to 5.5 min.", "r²SCAN+U relaxation (18 atoms, 192 k-points, spin-polarised, 2 steps): 2.9 min on 16 vCPUs (Intel Xeon).", "r²SCAN+U single point with band energies, 2 runs (36 atoms, 96 k-points, spin-polarised): 78 s (bands at 19 k-points) and 3.0 min (bands at 107 k-points) on 16 vCPUs (Intel Xeon).", "Together these used 6.4 vCPU-hours."]}}